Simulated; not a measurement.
{"material": "amorphous SiO₂/largely crystalline HfO₂ with an oxide layer of 50% La and 50% Pa", "family": "dipole layers between amorphous silica and largely crystalline hafnia", "design": {"dopant": "La", "codopant": "Pa", "share": 50}, "added_cations_1e14_per_cm2": {"La": 3.63, "Pa": 3.63}, "method": "Learned potentials made this structure. NEP89 quenched the two films, and PET-MAD relaxed them, and then, with every mass set to 25 u, melted the middle of the stack at 5000 K, held it at 3200 K for 4.5 ps, cooled it to 1400 K in 9 ps and then to 100 K, and relaxed it. r²SCAN at 500 eV (PAW, Γ point, dipole correction) then relaxed it for up to 12 steps, towards 0.12 eV/Å. Atoms tagged 0 stayed where the potentials put them, and those tagged 2 moved as one body. The undoped stacks' and crystalline oxides' values were calculated beforehand in the DFT code, with the same PAW files. A threshold shift is the vacuum step of a blank, which is the same stack with a layer of HfO₂, less this stack's.", "check_against_measurements": "This method missed its check: for six elements, differences between mean shifts were 0.32 V off, where 0.25 was allowed and predicting no change gives 0.44. That supports a large change's direction, and not its size. The other quantities are unchecked. No measured shift was compared for Pa.", "limits": "There is no silicon channel, gate metal or fixed charge, and the layer was put at the interface by hand. The potentials have no explicit long-range electrostatics. PET-MAD's energies favour large dipoles more than r²SCAN's do, so it probably exaggerates differences between layers. The slab's free faces can set its gap. The melt's height is fixed by an assumed volume for each oxide, which the added thickness mostly repeats.", "note": "This is one small glass. Its step scatters from glass to glass by 0.6 to 1.2 V, depending on the layer, so only the mean of many is a prediction. A state's shares are as the DFT code divides it among the atoms, and another division would give other shares.", "zero_of_the_shifts": "The blank only adds HfO₂ to HfO₂, which should shift nothing, yet its vacuum step lies 0.26 ± 0.05 V from that of the stack with no layer, for an unknown cause. So the zero of these shifts is unsure by about that much, and those from the blank were mostly more negative than the measured ones.", "threshold_shift_of_all_cells_V": {"mean": -0.387, "standard_error": 0.07, "cells": 128, "mean_from_the_stack_with_no_layer": -0.122}, "r2SCAN": {"vacuum_step_hafnia_less_silica_eV": -0.766, "slab_gap_eV": 2.983, "highest_filled_state_shares": {"O": 0.94, "Si": 0.0, "Hf": 0.04, "La": 0.0, "Pa": 0.01}, "lowest_empty_state_shares": {"O": 0.12, "Si": 0.0, "Hf": 0.01, "La": 0.0, "Pa": 0.86}, "threshold_shift_V": -0.623, "largest_force_left_eV_per_angstrom": 0.081, "dopants": {"La": {"effective_coordination_number": 5.86, "oxygen_bond_angstrom": 2.451, "share_of_its_oxygens_on_Si": 0.57, "share_of_its_oxygens_on_Hf": 0.52}, "Pa": {"effective_coordination_number": 5.49, "oxygen_bond_angstrom": 2.185, "share_of_its_oxygens_on_Si": 0.15, "share_of_its_oxygens_on_Hf": 0.7}}, "Si_O_Si_bridges": 41, "oxygens_on_one_Si": 14, "O_O_bonds": 0}, "structure_from_the_learned_potentials": {"cell_angstrom": [10.5, 10.5, 30.0], "elements": "O O O Si O O Si Si O O O O O O Si O O Si Si O O O Si O O Si Si Si Si O O O Si Si O O O O O O O O O Si O Si O O O O O O Si Si Si O Si O Si O Si O O Si O Si Si O O O O O O O Hf O O O Hf O O O Hf O O O O Hf Hf Hf O Hf Hf Hf O Hf Hf O Hf O Hf Hf O O O Hf Hf O O O O O Hf O O O Hf O O O Hf Hf O Hf O Hf Hf O O O O O O O O O Hf O O O O O O O O La La O La O Pa O O O O O O O Pa La O O O O O Pa O Pa", "tags": "001010111011001110000110000011110101011110001100110011000111111100001100212122211211121222112121112111212212211112122212222121111112221122221212111111111111111111111111", "positions_angstrom": [[1.993, 1.491, 9.046], [4.124, 2.274, 7.649], [3.574, 2.054, 15.609], [9.264, 4.665, 6.124], [8.345, 8.248, 10.836], [5.684, 2.677, 5.617], [5.468, 10.238, 9.546], [2.863, 5.127, 10.466], [8.961, 0.808, 10.885], [8.797, 4.752, 7.679], [4.194, 9.716, 12.924], [1.489, 5.798, 9.84], [2.145, 7.383, 8.109], [10.11, 0.345, 8.801], [5.714, 5.236, 10.255], [8.97, 1.802, 16.491], [3.121, 3.579, 9.975], [0.971, 0.713, 8.038], [4.201, 2.12, 6.043], [4.209, 0.537, 5.681], [8.827, 8.846, 6.134], [5.574, 3.867, 11.092], [8.42, 0.37, 9.368], [0.707, 1.694, 6.756], [6.186, 9.282, 6.114], [2.077, 8.446, 6.876], [9.853, 7.606, 6.444], [4.667, 9.713, 6.502], [5.952, 3.068, 12.45], [2.506, 1.067, 12.293], [4.38, 7.22, 13.905], [6.628, 4.821, 8.988], [0.854, 7.152, 9.074], [5.175, 8.65, 13.67], [7.365, 2.613, 7.748], [4.245, 5.84, 9.914], [4.688, 10.034, 8.09], [4.332, 0.346, 10.519], [5.644, 9.302, 15.053], [0.404, 8.081, 10.39], [5.071, 1.731, 12.641], [10.065, 7.369, 8.07], [2.804, 2.816, 5.47], [7.881, 3.848, 8.666], [6.797, 0.722, 9.843], [8.79, 2.425, 11.349], [1.689, 9.894, 7.481], [1.978, 3.761, 7.747], [6.454, 8.414, 12.682], [6.494, 6.37, 11.097], [3.549, 8.567, 6.201], [7.71, 10.076, 8.137], [9.664, 7.646, 14.506], [6.77, 7.956, 11.17], [2.926, 2.761, 8.616], [8.186, 3.61, 5.451], [1.425, 3.113, 6.362], [5.888, 8.749, 10.073], [9.708, 2.313, 15.14], [10.194, 2.673, 12.064], [4.021, 0.618, 12.097], [6.689, 6.178, 16.719], [7.505, 2.623, 12.28], [9.721, 7.579, 11.465], [9.304, 6.249, 5.708], [7.235, 2.443, 6.126], [7.643, 9.903, 6.527], [7.726, 0.898, 5.835], [8.63, 3.238, 9.945], [9.899, 8.353, 12.944], [0.268, 4.088, 5.791], [0.856, 7.983, 5.893], [8.376, 4.899, 24.496], [2.173, 5.13, 14.652], [1.832, 3.146, 24.12], [3.987, 8.214, 16.705], [8.374, 1.399, 24.492], [0.36, 10.147, 22.735], [9.747, 8.396, 23.021], [3.568, 10.333, 18.425], [0.696, 3.003, 15.225], [0.358, 3.148, 22.733], [0.517, 1.668, 19.35], [1.358, 1.599, 17.514], [9.139, 4.884, 20.699], [3.083, 10.154, 22.537], [1.277, 6.244, 19.812], [1.832, 10.147, 24.122], [1.833, 6.645, 24.116], [7.083, 6.646, 24.124], [1.111, 8.154, 17.578], [3.287, 2.998, 20.277], [4.499, 8.399, 23.018], [3.498, 10.222, 20.364], [3.127, 8.399, 24.488], [8.441, 10.116, 20.0], [7.935, 6.795, 20.339], [7.216, 8.568, 19.687], [7.079, 3.146, 24.121], [7.263, 1.22, 19.795], [8.123, 3.0, 20.436], [7.979, 4.886, 15.783], [0.684, 1.398, 24.548], [4.153, 4.979, 16.029], [3.127, 4.896, 24.487], [9.746, 1.397, 23.021], [7.266, 1.799, 17.699], [5.935, 8.4, 24.549], [5.608, 3.146, 22.73], [8.93, 6.206, 14.399], [9.438, 2.977, 18.909], [6.372, 5.963, 19.521], [4.022, 5.278, 13.912], [3.085, 6.648, 22.532], [5.817, 0.618, 17.057], [5.611, 6.648, 22.734], [4.494, 1.396, 23.021], [0.686, 4.9, 24.546], [2.123, 8.651, 20.323], [8.334, 10.147, 22.537], [7.082, 10.147, 24.121], [9.744, 4.897, 23.021], [8.377, 8.397, 24.494], [5.603, 4.834, 17.923], [0.686, 8.394, 24.547], [10.353, 4.92, 18.818], [0.426, 8.09, 19.48], [4.511, 1.45, 20.886], [10.404, 10.137, 19.125], [9.982, 0.889, 14.372], [6.722, 3.451, 19.055], [8.333, 6.647, 22.538], [0.361, 6.646, 22.727], [5.934, 4.897, 24.545], [2.072, 1.233, 20.466], [9.549, 1.427, 20.915], [4.498, 4.897, 23.016], [5.933, 1.396, 24.547], [3.08, 3.142, 22.534], [3.125, 1.398, 24.496], [1.398, 3.556, 19.593], [8.33, 3.15, 22.537], [4.563, 8.469, 20.886], [5.613, 10.148, 22.728], [5.647, 4.111, 13.643], [0.265, 4.725, 13.303], [10.428, 10.153, 16.564], [8.855, 3.511, 14.46], [0.491, 0.343, 12.447], [0.711, 7.382, 14.957], [3.862, 10.48, 16.329], [3.906, 6.236, 18.318], [9.345, 6.788, 18.885], [8.211, 10.273, 17.915], [3.948, 3.398, 18.374], [2.119, 9.921, 15.503], [9.504, 8.393, 20.932], [9.769, 6.02, 11.666], [3.409, 6.737, 20.212], [6.835, 8.564, 17.049], [6.686, 3.509, 16.601], [1.429, 5.201, 17.338], [2.856, 5.124, 12.1], [4.122, 4.783, 20.891], [8.891, 8.614, 15.535], [2.404, 6.979, 16.352], [9.342, 4.849, 17.084], [2.45, 3.422, 16.584]]}, "structure_after_r2SCAN": {"cell_angstrom": [10.5, 10.5, 30.0], "elements": "O O O Si O O Si Si O O O O O O Si O O Si Si O O O Si O O Si Si Si Si O O O Si Si O O O O O O O O O Si O Si O O O O O O Si Si Si O Si O Si O Si O O Si O Si Si O O O O O O O Hf O O O Hf O O O Hf O O O O Hf Hf Hf O Hf Hf Hf O Hf Hf O Hf O Hf Hf O O O Hf Hf O O O O O Hf O O O Hf O O O Hf Hf O Hf O Hf Hf O O O O O O O O O Hf O O O O O O O O La La O La O Pa O O O O O O O Pa La O O O O O Pa O Pa", "tags": "001010111011001110000110000011110101011110001100110011000111111100001100212122211211121222112121112111212212211112122212222121111112221122221212111111111111111111111111", "positions_angstrom": [[1.993, 1.491, 9.046], [4.124, 2.274, 7.649], [3.532, 2.456, 15.456], [9.264, 4.665, 6.124], [8.325, 8.492, 10.661], [5.684, 2.677, 5.617], [5.478, 10.32, 9.516], [2.907, 5.166, 10.418], [9.027, 0.89, 10.893], [8.797, 4.752, 7.679], [4.209, 9.861, 12.728], [1.49, 5.819, 9.861], [2.145, 7.383, 8.109], [10.11, 0.345, 8.801], [5.754, 5.311, 10.186], [8.944, 2.213, 16.349], [3.145, 3.61, 9.956], [0.971, 0.713, 8.038], [4.201, 2.12, 6.043], [4.209, 0.537, 5.681], [8.827, 8.846, 6.134], [5.624, 3.968, 11.061], [8.457, 0.311, 9.413], [0.707, 1.694, 6.756], [6.186, 9.282, 6.114], [2.077, 8.446, 6.876], [9.853, 7.606, 6.444], [4.667, 9.713, 6.502], [6.021, 3.203, 12.43], [2.597, 1.338, 12.214], [4.356, 7.439, 13.814], [6.623, 4.837, 8.916], [0.854, 7.152, 9.074], [5.191, 8.836, 13.526], [7.365, 2.613, 7.748], [4.271, 5.886, 9.845], [4.688, 10.034, 8.09], [4.371, 0.58, 10.412], [5.652, 9.594, 14.857], [0.452, 8.204, 10.3], [5.151, 1.857, 12.634], [10.065, 7.369, 8.07], [2.804, 2.816, 5.47], [7.881, 3.848, 8.666], [6.854, 0.703, 9.874], [8.839, 2.499, 11.332], [1.689, 9.894, 7.481], [1.978, 3.761, 7.747], [6.491, 8.487, 12.604], [6.568, 6.474, 10.962], [3.549, 8.567, 6.201], [7.71, 10.076, 8.137], [9.687, 7.952, 14.323], [6.778, 8.067, 11.073], [2.926, 2.761, 8.616], [8.186, 3.61, 5.451], [1.425, 3.113, 6.362], [5.784, 8.818, 10.063], [9.661, 2.669, 14.973], [10.249, 2.838, 12.003], [4.082, 0.821, 11.994], [6.67, 6.563, 16.457], [7.556, 2.714, 12.262], [9.702, 7.818, 11.325], [9.304, 6.249, 5.708], [7.235, 2.443, 6.126], [7.643, 9.903, 6.527], [7.726, 0.898, 5.835], [8.657, 3.3, 9.934], [9.875, 8.646, 12.763], [0.268, 4.088, 5.791], [0.856, 7.983, 5.893], [8.372, 5.362, 24.259], [2.203, 5.37, 14.554], [1.828, 3.609, 23.883], [3.937, 8.664, 16.494], [8.37, 1.862, 24.255], [0.356, 10.61, 22.498], [9.743, 8.859, 22.784], [3.578, 10.798, 18.172], [0.646, 3.349, 15.058], [0.354, 3.611, 22.496], [0.507, 2.106, 19.144], [1.312, 1.989, 17.3], [9.142, 5.347, 20.478], [3.079, 10.617, 22.3], [1.292, 6.697, 19.619], [1.829, 10.61, 23.885], [1.829, 7.108, 23.879], [7.079, 7.109, 23.887], [1.104, 8.526, 17.327], [3.297, 3.448, 20.062], [4.495, 8.862, 22.782], [3.498, 10.678, 20.11], [3.123, 8.862, 24.251], [8.44, 10.548, 19.78], [7.945, 7.233, 20.123], [7.211, 9.007, 19.51], [7.076, 3.609, 23.884], [7.272, 1.654, 19.557], [8.126, 3.456, 20.201], [7.964, 5.259, 15.57], [0.68, 1.861, 24.311], [4.158, 5.352, 15.912], [3.123, 5.359, 24.25], [9.742, 1.86, 22.784], [7.217, 2.189, 17.487], [5.932, 8.864, 24.312], [5.605, 3.609, 22.494], [8.932, 6.533, 14.203], [9.464, 3.453, 18.71], [6.396, 6.42, 19.265], [4.073, 5.474, 13.835], [3.081, 7.111, 22.296], [5.82, 0.979, 16.792], [5.607, 7.112, 22.497], [4.49, 1.859, 22.784], [0.682, 5.363, 24.309], [2.141, 9.098, 20.049], [8.33, 10.61, 22.3], [7.078, 10.61, 23.884], [9.741, 5.36, 22.784], [8.373, 8.86, 24.257], [5.583, 5.248, 17.714], [0.682, 8.857, 24.31], [10.363, 5.373, 18.583], [0.428, 8.535, 19.237], [4.512, 1.906, 20.644], [10.419, 10.57, 18.902], [9.917, 1.215, 14.261], [6.713, 3.885, 18.857], [8.329, 7.11, 22.301], [0.357, 7.109, 22.49], [5.931, 5.36, 24.308], [2.073, 1.687, 20.24], [9.542, 1.87, 20.682], [4.494, 5.36, 22.78], [5.929, 1.859, 24.31], [3.076, 3.606, 22.296], [3.122, 1.862, 24.259], [1.438, 3.981, 19.258], [8.327, 3.614, 22.3], [4.547, 8.925, 20.65], [5.609, 10.611, 22.491], [5.694, 4.297, 13.579], [0.299, 4.988, 13.131], [10.434, 10.537, 16.39], [8.821, 3.857, 14.273], [0.606, 0.556, 12.471], [0.75, 7.683, 14.701], [3.893, 10.862, 16.051], [3.889, 6.687, 18.108], [9.348, 7.238, 18.654], [8.21, 10.652, 17.708], [3.969, 3.817, 18.179], [2.119, 10.303, 15.232], [9.518, 8.84, 20.696], [9.684, 6.262, 11.53], [3.394, 7.191, 20.002], [6.876, 8.916, 16.865], [6.674, 3.897, 16.414], [1.445, 5.654, 17.121], [2.92, 5.221, 12.044], [4.122, 5.246, 20.66], [8.938, 8.931, 15.36], [2.431, 7.357, 16.128], [9.335, 5.276, 16.865], [2.382, 3.787, 16.448]]}, "run_times": ["melt and quench of 2 cells with the learned potential PET-MAD, 64 runs (168 atoms): 1,933 to 6,230 s each on 4 vCPUs (AMD EPYC, Intel Xeon).", "r²SCAN relaxation, 128 runs (168 atoms): 371 to 2,107 s each on 16 vCPUs (AMD EPYC, Intel Xeon).", "HSE06 single point, 4 runs (168 atoms): 621 to 896 s each on 16 vCPUs (AMD EPYC, Intel Xeon)."]}